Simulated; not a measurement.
{"formula": "Li2MgBr4", "space_group": "Cmmm", "property": "point defect", "of": {"defect": "Sc on Mg's site"}, "method": {"name": "HSE06 supercell at one k-point, with the atoms held where r²SCAN left them after a search in PBEsol, and corrected for its size", "program": "VASP 6.6.1, with our DFT code for the band gap and the permittivities, and pydefect 0.10.1 for the correction"}, "notes": ["Charges from +1 to −3 were calculated, in a supercell of 56 atoms whose images lie 11.0 Å apart. There, at one mean-value k-point, away from Γ, VASP relaxed 22 defect structures with PBEsol, and then, with r²SCAN, the best at each charge that the defect held. A relaxation stops, often at its first step in the second functional, once it is predicted to gain under 4 meV more in the first or 8 meV in the second, and that gain is counted. One that runs out of steps may have up to 50 meV left. The size correction (after Kumagai and Oba) uses a static permittivity of 9.3 to 10.4 by axis.", "VASP then ran HSE06 on four of the defect's structures and on the perfect cell, with the atoms held. Those are the states that were stable in r²SCAN or might become so, with any other spin that lay lowest in PBEsol but that neither of the two could hold, and the hybrid hasn't tested any other charge. The valence-band top is the perfect cell's highest level, moved by r²SCAN's step from its k-point to the true top, and the gap of 5.8 eV is HSE06's by our DFT code.", "Only the nearest neighbours are listed, so longer bonds may be left out.", "The remaining notes are on the crystal's structure and ground state.", "The gap of a halide in r²SCAN is typically 25 to 35% too narrow, by our tests."], "caution": "Some of these results are doubtful; see the notes after them.", "structure": {"cell": {"a": 7.791, "b": 11.025, "c": 3.864}, "sites": [["Li", "4e", 0.25, 0.25, 0], ["Mg", "2c", 0.5, 0, 0.5], ["Br", "4g", 0.2615, 0, 0], ["Br", "4j", 0, 0.2579, 0.5]], "relaxed_in": "r²SCAN", "starting_structure": "a calculated one from the Materials Project"}, "values": {"host_band_gap_eV": 5.8, "stable_charges": [1, 0, -2], "transition_levels": [{"charges": "+1/0", "above_valence_band_eV": 3.98, "below_conduction_band_eV": 1.82}, {"charges": "0/-2", "above_valence_band_eV": 5.76, "below_conduction_band_eV": 0.04}]}, "ground_state": {"method": "r²SCAN", "program": "our DFT code", "energy_above_hull_meV_per_atom": 2, "magnetic_order": "none"}, "notes_on_the_results": {"notes": ["As the Fermi level rises through the gap, the defect's charge goes from +1 to 0, then −2. (+1/0) lies 3.98 eV above the valence-band top and 1.82 eV below the conduction-band bottom. (0/−2) lies 5.76 eV above the valence-band top and 0.04 eV below the conduction-band bottom. It takes more than one electron at once (negative U), and there the charge −1 lies 0.17 eV higher.", "Counting from the valence-band top, the study from r²SCAN's energies, in the same gap, has (+1/0) at 4.09 eV.", "At a charge of +1, it has 6 Br at 2.66 Å, where Mg had 6 Br at 2.68 Å. At a charge of 0, with one unpaired electron and 99% of the atoms' spin on one Sc, it has 6 Br at 2.75 to 2.78 Å, where Mg had 6 Br at 2.68 Å. At a charge of −2, with one unpaired electron and 89% of the atoms' spin on one Sc, it has 6 Br at 2.71 to 3.15 Å, 1 Mg at 3.00 Å and 2 Li at 3.26 Å, where Mg had 6 Br at 2.68 Å, and lies 0.6 Å off the site, and 2 Br atoms have moved 0.8 Å off their sites.", "At a charge of −3 at least one starting structure didn't settle, or rearranged the whole cell, and is left out. Where Sc has a partly filled d or f shell, its levels are less sure, since its structures and spins come from semilocal functionals, and a hybrid too can misplace such a shell. That near the conduction-band bottom, and at so high a charge, (0/−2) may not lie in the gap at all, given the error of the correction for the cell's size.", "HSE06 often makes so wide a gap too narrow, by a few tenths of an eV or, in the widest, by over 2 eV, so levels may lie further from one edge or both than is given, and one just inside the true gap may be missed.", "The remaining notes are on the crystal's structure and ground state.", "Learned potentials relaxed some other structures of this formula and put them higher, and DFT didn't calculate them, so one may still be lower."], "on_the_method": {"known_error": "Twenty donors' levels were 0.13 eV from measured ones on average, but the eight deeper than 0.1 eV were 0.3 off and the worst 1.2."}}, "run_times": {"this_property": ["Our DFT code, r²SCAN single point (7 atoms, 54 k-points): 5 s on 4 vCPUs (Intel Xeon).", "Our DFT code, HSE06 single point with band energies (7 atoms, 45 k-points, bands at 1 k-point): 10 s on 16 vCPUs (Intel Xeon).", "Our DFT code, r²SCAN single point with band energies (7 atoms, 128 k-points, bands at 4 k-points): 6 s on 4 vCPUs (Intel Xeon).", "Our DFT code, r²SCAN DFPT Γ-point phonons, permittivity and Born charges with their ground state (7 atoms, 54 k-points, further k-points of its own for the field's response): 15 s on 16 vCPUs (AMD EPYC).", "pydefect, finite-size charge corrections, 27 runs: 2 to 3 s each on 4 vCPUs, summing to 73 s.", "Its runs, timed or not, include those on the perfect crystal, and the semilocal search for the defect's structures."]}}